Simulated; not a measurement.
{"formula": "Ba2MoO3F4", "space_group": "Cc", "property": "phonon spectrum", "method": {"name": "harmonic phonons by finite displacements in r²SCAN", "program": "The DFT code for the forces and phonopy 4.13 for the interpolation, with our own scripts for the force constants and sums", "known_error": "In our tests of r²SCAN on insulators without moments, the highest optical frequency at Γ, without any longitudinal shift, was typically 1.3% from the measured one (91 crystals) and the entropy at 298 K 1.2% (62), with nine in ten within about 6 and 4%, but one soft polar mode was 30% too low."}, "notes": ["The force constants are from frozen waves at 6 distinct wavevectors, on a superlattice that is at least 14 Å across.", "The LO–TO splitting is from Born charges and ε∞ found by perturbation theory with r²SCAN.", "The optical frequencies at Γ are without the shift of the longitudinal modes.", "The sums over the modes are given whether or not the crystal survives to each temperature, and leave out anharmonicity and thermal expansion.", "An instability between the calculated wavevectors could be missed, as could a weak one to a uniform strain.", "The Debye temperature is that of a Debye spectrum with the same mean frequency, and can lie far from the usual one, which rests on the sound waves.", "The dispersion's lines are in the reciprocal axes of the conventional cell, and run from Γ up to the wave that doubles the primitive cell. A point with * is interpolated, which is least sure for the lowest branches, and can make a real mode imaginary. At ζ = 0 the longitudinal modes have their shift for that direction.", "Wavevectors q are in the reciprocal axes of the conventional cell.", "The remaining notes are on the crystal's structure and ground state.", "In a wide-gap oxide of Ti, V, Nb, Ta, Mo or W, the gap in r²SCAN is typically 0 to 15% below the measured edge of absorption, by our tests."], "structure": {"cell": {"a": 11.421, "b": 9.428, "c": 7.198, "beta": 126.12}, "sites": [["Ba", "4a", 0, 0.1163, 0], ["Ba", "4a", 0.2072, 0.3214, 0.6803], ["Mo", "4a", 0.3839, 0.0343, 0.5581], ["O", "4a", 0.0587, 0.4085, 0.1787], ["O", "4a", 0.2834, 0.1823, 0.394], ["O", "4a", 0.3688, 0.061, 0.795], ["F", "4a", 0.0011, 0.1519, 0.3771], ["F", "4a", 0.1858, 0.0817, 0.8896], ["F", "4a", 0.3176, 0.464, 0.059], ["F", "4a", 0.4613, 0.1675, 0.1899]], "relaxed_in": "r²SCAN", "starting_structure": "a calculated one from the Materials Project"}, "values": {"has_imaginary_modes": false, "highest_frequency_cm-1": 954, "optical_frequencies_at_gamma_cm-1": [59, 66, 74, 77, 84, 90, 94, 95, 103, 106, 114, 121, 128, 134, 139, 141, 145, 151, 152, 170, 170, 179, 185, 186, 195, 202, 205, 209, 214, 215, 228, 230, 241, 246, 250, 267, 270, 271, 308, 320, 329, 331, 361, 388, 393, 397, 404, 419, 429, 449, 488, 642, 817, 848, 878, 928, 948], "highest_longitudinal_frequency_at_gamma_cm-1": 952, "frequencies_at_zone_boundary_cm-1": {"q = (1/2, 1/2, 0)": [39, 49, 54, 57, 67, 71, 82, 85, 88, 97, 98, 102, 108, 111, 116, 123, 129, 137, 140, 148, 153, 155, 167, 174, 180, 183, 186, 195, 202, 208, 212, 219, 224, 234, 242, 244, 254, 262, 268, 273, 286, 308, 324, 329, 341, 360, 388, 395, 397, 404, 423, 433, 448, 498, 641, 825, 867, 881, 932, 954], "q = (1/2, 1/2, 1/2)": [54, 56, 62, 67, 67, 71, 76, 79, 82, 90, 94, 107, 110, 117, 120, 124, 127, 139, 145, 148, 152, 162, 168, 171, 174, 178, 190, 193, 204, 210, 216, 222, 227, 241, 243, 254, 255, 262, 266, 275, 304, 320, 329, 334, 347, 369, 388, 389, 390, 400, 419, 431, 455, 472, 780, 817, 850, 883, 939, 942], "q = (1, 0, 1/2)": [55, 55, 59, 59, 70, 70, 81, 81, 84, 84, 100, 100, 113, 113, 125, 125, 137, 137, 142, 142, 152, 152, 163, 163, 181, 181, 198, 198, 214, 214, 218, 218, 226, 226, 242, 242, 257, 257, 270, 270, 319, 319, 328, 328, 359, 359, 388, 388, 394, 394, 427, 427, 461, 461, 792, 792, 874, 874, 942, 942], "q = (0, 0, 1/2)": [56, 56, 58, 58, 74, 74, 80, 80, 89, 89, 92, 92, 115, 115, 125, 125, 134, 134, 148, 148, 153, 153, 166, 166, 176, 176, 190, 190, 206, 206, 220, 220, 235, 235, 253, 253, 264, 264, 276, 276, 305, 305, 330, 330, 358, 358, 392, 392, 399, 399, 421, 421, 462, 462, 791, 791, 876, 876, 940, 940], "q = (1, 0, 0)": [57, 62, 66, 68, 71, 77, 80, 82, 86, 88, 94, 98, 113, 114, 120, 124, 132, 133, 134, 147, 152, 152, 166, 174, 179, 183, 192, 194, 196, 205, 215, 216, 218, 240, 244, 254, 256, 259, 265, 273, 276, 305, 324, 330, 349, 356, 391, 392, 398, 412, 420, 428, 446, 502, 640, 841, 858, 881, 928, 954]}, "dispersion_cm-1": {"(ζ, 0, 0)": {"ζ = 0": [0, 0, 0, 66, 66, 74, 77, 86, 90, 94, 97, 103, 113, 114, 121, 129, 134, 141, 144, 145, 151, 156, 170, 170, 184, 185, 188, 202, 203, 209, 212, 215, 225, 230, 240, 246, 249, 264, 267, 270, 271, 315, 320, 331, 352, 361, 392, 397, 397, 404, 419, 430, 451, 488, 642, 817, 878, 882, 941, 948], "ζ = 1/2*": [41, 42, 61, 64, 68, 72, 73, 83, 85, 91, 93, 107, 111, 116, 119, 129, 129, 136, 139, 148, 151, 155, 169, 174, 181, 184, 187, 195, 204, 209, 212, 217, 221, 236, 238, 249, 253, 261, 268, 270, 274, 318, 321, 325, 354, 355, 392, 394, 401, 405, 424, 425, 448, 494, 642, 824, 872, 881, 935, 952], "ζ = 1": [57, 62, 66, 68, 71, 77, 80, 82, 86, 88, 94, 98, 113, 114, 120, 124, 132, 133, 134, 147, 152, 152, 166, 174, 179, 183, 192, 194, 196, 205, 215, 216, 218, 240, 244, 254, 256, 259, 265, 273, 276, 305, 324, 330, 349, 356, 391, 392, 398, 412, 420, 428, 446, 502, 640, 841, 858, 881, 928, 954]}, "(0, ζ, 0)": {"ζ = 0": [0, 0, 0, 59, 66, 74, 77, 84, 90, 95, 95, 106, 111, 120, 125, 128, 139, 141, 141, 149, 151, 152, 170, 171, 179, 185, 186, 195, 205, 207, 214, 214, 228, 230, 241, 246, 250, 261, 267, 270, 278, 308, 322, 329, 331, 364, 388, 393, 398, 406, 429, 434, 449, 509, 642, 843, 848, 881, 928, 952], "ζ = 1/2*": [35, 43, 58, 65, 71, 73, 77, 83, 84, 90, 95, 98, 112, 115, 122, 130, 132, 134, 144, 147, 150, 152, 170, 174, 178, 182, 184, 195, 202, 206, 212, 220, 234, 237, 242, 250, 254, 255, 267, 271, 275, 305, 325, 332, 336, 362, 390, 392, 396, 408, 422, 435, 448, 506, 640, 842, 851, 882, 927, 953], "ζ = 1": [57, 62, 66, 68, 71, 77, 80, 82, 86, 88, 94, 98, 113, 114, 120, 124, 132, 133, 134, 147, 152, 152, 166, 174, 179, 183, 192, 194, 196, 205, 215, 216, 218, 240, 244, 254, 256, 259, 265, 273, 276, 305, 324, 330, 349, 356, 391, 392, 398, 412, 420, 428, 446, 502, 640, 841, 858, 881, 928, 954]}, "(0, 0, ζ)": {"ζ = 0": [0, 0, 0, 62, 66, 74, 78, 85, 90, 94, 95, 103, 106, 114, 121, 129, 134, 139, 141, 145, 151, 153, 170, 170, 180, 185, 190, 199, 202, 209, 214, 215, 228, 230, 239, 246, 248, 267, 268, 271, 293, 320, 327, 331, 360, 361, 389, 396, 397, 404, 419, 429, 449, 488, 737, 817, 876, 878, 929, 948], "ζ = 1/4*": [32, 32, 57, 65, 69, 75, 79, 84, 84, 91, 94, 99, 110, 111, 120, 125, 134, 139, 140, 148, 150, 155, 169, 172, 180, 181, 191, 191, 206, 207, 219, 221, 231, 232, 244, 250, 254, 268, 271, 272, 295, 319, 325, 331, 360, 361, 388, 395, 398, 402, 420, 425, 452, 479, 756, 811, 876, 878, 932, 947], "ζ = 1/2": [56, 56, 58, 58, 74, 74, 80, 80, 89, 89, 92, 92, 115, 115, 125, 125, 134, 134, 148, 148, 153, 153, 166, 166, 176, 176, 190, 190, 206, 206, 220, 220, 235, 235, 253, 253, 264, 264, 276, 276, 305, 305, 330, 330, 358, 358, 392, 392, 399, 399, 421, 421, 462, 462, 791, 791, 876, 876, 940, 940]}}, "density_of_states": {"bin_width_cm-1": 50, "percent_of_modes": [2, 17, 15, 13, 13, 8, 7, 8, 6, 2, 0, 0, 0, 0, 0, 1, 2, 3, 2, 1]}, "mean_frequency_cm-1": 278, "mean_frequency_by_element_cm-1": {"Ba": 97, "Mo": 289, "O": 453, "F": 235}, "debye_temperature_of_the_mean_frequency_K": 533, "widest_gap_cm-1": 131, "branch_groups": [{"branches": 46, "range_cm-1": [0, 369], "kinetic_energy_percent": {"F": 46, "Ba": 26, "O": 18}}, {"branches": 6, "range_cm-1": [387, 435], "kinetic_energy_percent": {"O": 54, "F": 40}}, {"branches": 2, "range_cm-1": [444, 509], "kinetic_energy_percent": {"O": 63, "Mo": 25, "F": 12}}, {"branches": 4, "range_cm-1": [640, 884], "kinetic_energy_percent": {"O": 85, "Mo": 14}}, {"branches": 2, "range_cm-1": [927, 954], "kinetic_energy_percent": {"O": 91}}], "zero_point_energy_meV_per_atom": 51.7, "vibrational_free_energy_meV_per_atom": {"50 K": 51, "100 K": 48, "200 K": 33, "298 K": 9, "600 K": -103, "1000 K": -308}, "vibrational_entropy_J_per_K_mol_atoms": {"50 K": 2.9, "100 K": 8.8, "200 K": 19.4, "298 K": 27.2, "600 K": 42.9, "1000 K": 55.2}, "isochoric_heat_capacity_J_per_K_mol_atoms": {"50 K": 5.5, "100 K": 11.9, "200 K": 18.3, "298 K": 20.9, "600 K": 23.6, "1000 K": 24.4}, "isochoric_specific_heat_at_298_K_J_per_g_K": 0.422, "mean_on_site_force_constant_N_per_m": {"Ba": 93, "Mo": 806, "O": 269, "F": 73}, "rms_displacement_along_one_axis_at_298_K_Å": {"Ba": 0.098, "Mo": 0.08, "O": 0.113, "F": 0.124}, "rms_displacement_along_one_axis_at_0_K_Å": {"Ba": 0.039, "Mo": 0.034, "O": 0.063, "F": 0.069}, "rms_displacement_by_axis_at_298_K_Å": {"Ba": {"a": 0.096, "b": 0.098, "c": 0.098}, "Mo": {"a": 0.082, "b": 0.079, "c": 0.075}, "O": {"a": 0.115, "b": 0.109, "c": 0.111}, "F": {"a": 0.127, "b": 0.116, "c": 0.124}}}, "ground_state": {"method": "r²SCAN", "program": "dft", "energy_above_hull_meV_per_atom": 0, "magnetic_order": "none"}, "notes_on_the_results": {"notes": ["The zone's boundary is listed only where a wave doubles the cell. The softest mode there has 53% of its kinetic energy on Ba, 25% on Mo, 11% on F and 11% on O."]}, "run_times": {"this_property": ["r²SCAN single point, 61 runs (20 atoms, 32 k-points): 23 to 77 s each on 4 vCPUs (Intel Xeon), summing to 49 min.", "r²SCAN single point, 210 runs (40 atoms, 16 k-points): 7 to 45 s each on 16 vCPUs, summing to 48 min.", "r²SCAN DFPT permittivity and Born charges with their ground state (20 atoms, 32 k-points, further k-points of its own for the field's response): 50 s on 4 vCPUs (Intel Xeon 6975P-C).", "phonopy, phonon spectrum and thermal properties from given force constants (20 atoms): 15 s on 4 vCPUs (Intel Xeon).", "phonopy, phonon density of states from given force constants (20 atoms): 6 s on 4 vCPUs (Intel Xeon).", "phonopy, phonon dispersion from given force constants (20 atoms): 3 s on 4 vCPUs (Intel Xeon).", "Together these used 16 vCPU-hours."]}}